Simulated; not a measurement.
{"subject": "Diffusion of one Ti adatom at a close-packed step of Nb(110)", "series": ["Adatoms at a close-packed step of Nb(110), in which the adatom changes", "Ti adatoms at a close-packed step of metals' bcc (110) faces, in which the substrate's metal changes"], "substrate": "The cell has Nb₈₀ and one adatom, in 11.33 × 12.24 Å at 90°, and is 25.0 Å high. It was cut from the bcc crystal (a = 3.271 Å in PBEsol), with close-packed rows along x, and its lowest 40 atoms are held. The slab is the vicinal (5 4 1) face, whose straight steps have no kinks and lie only four or five rows apart. The clean slab was relaxed in each semilocal method, also from one random shake, which found nothing lower by over 0.02 eV. No other reconstruction was tried, whatever the real face does.", "method": {"PBEsol": "Plane-wave PAW in the DFT code, with a cutoff of 420 eV (the middle of a smooth one), 3 × 3 k-points centred on Γ, Gaussian smearing of 0.15 eV extrapolated to zero, and a dipole correction. Spin is collinear, with a free moment. Each site and saddle is converged to 0.03 eV/Å on DFT's own forces, and each saddle's DFT curvature along its path is negative or nearly zero, unless a doubt says otherwise. Forces had an SCF tolerance of 1e-6 eV an atom, which is looser than the default. Each energy had the default, and the program's search for lower electronic states. In a magnetic slab that search keeps the order of the slab's moments.", "r²SCAN+rVV10": "Converged in the same way at its own lattice constant (+0.7%), with a cutoff of 450 eV. Its points began at PBEsol's, and it had no search of its own for other sites or paths.", "RPBE": "Converged in the same way at its own lattice constant (+1.8%), with a cutoff of 420 eV. Its points began at PBEsol's, and it had no search of its own for other sites or paths.", "search": "The learned potential PET-MAD-S v1.6.0 and then PET-OMAD-S v1.0.0, corrected to this case's 42 PBEsol points, proposed the structures. From 26 unlike places it found 4 sites and traced 3 paths between sites, and 1 exchange with one surface atom, of which DFT followed the lowest if it came within about 0.6 eV of the hops. Every energy here is DFT's, but which sites a saddle joins, and the stability of each point in other directions, rest on that corrected potential.", "left_out": "The energies have no zero-point or thermal part, and no spin–orbit coupling. The cell is neutral, and the surface has no defects but those named."}, "known_errors": ["Against 5 measured barriers along steps, r²SCAN+rVV10's median error is 35% (0.27 eV), and against 10 measured Ehrlich–Schwoebel barriers it is 0.15 eV (120% of their mean size), with 0.68 eV the worst. PBEsol's are 39% and 136%, and RPBE's 30% and 98%. Always guessing the median measured value would err by 18% and 0.05 eV (44%), so both miss our marks. It was noticed afterwards that one measured descent probably counts from a trap at the step's brink. Counted so, r²SCAN+rVV10's median error falls to 0.10 eV (85%), which still misses. Real steps have kinks, at which descent can be easier. On flat faces, mostly of metals, r²SCAN+rVV10's barriers have a median error of 26% against 87 measurements, which misses our mark of 20%.", "Against 26 measured adsorption energies of metal atoms, nearly all on metals, r²SCAN+rVV10's median error is 26% (0.53 eV; always guessing the measured median gives 15%), and it binds too strongly in 21. That misses our mark of 10%.", "A harder search from other starts, begun on another potential, was made for 7 random cases of this sort (1 slower one had not ended, and may do worse). It changed none of 27 barriers by over 0.03 eV, and 1 more had a value in only one of the searches. Rearranged structures are only met by chance, and it met one over 0.1 eV below the usual search's lowest in none of those cases.", "In 4 random cases at steps, one more layer with a finer k-mesh and more vacuum changed barriers by a mean of 0.02 eV (4% of their mean size) and at most 0.05 eV, and adsorption energies by a mean of 0.01 eV (1% or less of their mean size) and at most 0.01 eV. It changed one case's Ehrlich–Schwoebel barriers by more, from +0.09 to -0.06 eV by a hop, and from -0.07 to -0.16 by exchange. Wider terraces weren't tried. "], "meanings": "An adsorption energy is from the clean slab and the free atom, and is negative where the atom binds. The terrace's hop runs along the step, between the first and second rows behind the edge's own. A barrier for descending counts from the lowest site at the brink, or from the terrace's if the brink has none. An Ehrlich–Schwoebel barrier is the descent's saddle less that of the terrace's hop. In an exchange the adatom takes the place of an atom of the edge, and pushes it out to the step's foot. Exchange on the terrace and along the foot isn't covered, though on some (100) faces it is the terrace's easier move.", "doubts": ["Some of these results are doubtful; see the notes after them."], "energies_eV": {"barrier for hopping on the terrace": {"PBEsol": 0.149, "r²SCAN+rVV10": 0.115, "RPBE": 0.132}, "barrier for hopping along the step's foot": {"PBEsol": 0.316, "r²SCAN+rVV10": 0.239, "RPBE": 0.296}, "barrier for descending by a hop": {"PBEsol": 1.288, "r²SCAN+rVV10": 1.159, "RPBE": 1.164}, "Ehrlich–Schwoebel barrier, by a hop": {"r²SCAN+rVV10": 1.048}, "barrier for descending by exchange": {"PBEsol": 0.527, "r²SCAN+rVV10": 0.546, "RPBE": 0.535}, "Ehrlich–Schwoebel barrier, by exchange": {"r²SCAN+rVV10": 0.436}, "energy at the step's foot, from the terrace": {"r²SCAN+rVV10": -0.902}, "adsorption energy at the step's foot": {"PBEsol": -5.916, "r²SCAN+rVV10": -4.956, "RPBE": -4.861}}, "agreement_between_methods": ["The barrier for hopping along the step's foot spans 0.077 eV among these 3 methods, or 27% of their mean size.", "The adsorption energy at the step's foot spans 1.055 eV among these 3 methods, or 20% of their mean size.", "Of descent by a hop and descent by exchange, descent by exchange is lower in PBEsol, r²SCAN+rVV10 and RPBE.", "They agree on the sign of each energy that more than one of them gives."], "rates_per_second": {"about": "At 25, 100, 250 and 400 °C, for crossing one copy of that saddle from the site that its barrier counts from, by transition-state theory with no tunnelling or recrossing. Every method takes PBEsol's prefactors, which treat the adatom alone, on a held slab, as a quantum harmonic oscillator. The prefactors haven't been checked against measurements, and an error of 0.1 eV in a barrier changes a rate 49-fold at 25 °C and 5.6-fold at 400 °C.", "hopping on the terrace": {"prefactor": "1.6e12, 1.6e12, 1.6e12, 1.6e12 (from vibrations of 1.8, 2.0 and 6.2 THz at the site, and 2.4 and 5.9 THz across the saddle)", "note": "The barrier is under 3 kT from 250 °C in r²SCAN+rVV10 and RPBE, and from 400 °C in PBEsol. The motion is then no longer by separate hops, and the rate is only a scale.", "PBEsol": "4.8e9, 1.5e10, 5.8e10, 1.2e11", "r²SCAN+rVV10": "1.8e10, 4.4e10, 1.2e11, 2.2e11", "RPBE": "9.3e9, 2.6e10, 8.5e10, 1.6e11", "fastest_over_slowest": "3.8, 2.9, 2.1, 1.8"}, "hopping along the step's foot": {"prefactor": "3.0e12, 3.0e12, 2.9e12, 2.9e12 (from vibrations of 2.7, 3.7 and 6.5 THz at the site, and 3.6 and 6.1 THz across the saddle)", "PBEsol": "1.4e7, 1.6e8, 2.7e9, 1.3e10", "r²SCAN+rVV10": "2.7e8, 1.7e9, 1.5e10, 4.8e10", "RPBE": "2.9e7, 3.0e8, 4.1e9, 1.8e10", "fastest_over_slowest": "20, 11, 5.5, 3.8"}, "descending by a hop": {"prefactor": "4.2e12, 4.2e12, 4.2e12, 4.1e12 (from vibrations of 2.6, 3.1 and 6.9 THz at the site, and 2.3 and 5.7 THz across the saddle)", "PBEsol": "7.2e-10, 1.7e-5, 1.6e0, 9.4e2", "r²SCAN+rVV10": "1.1e-7, 9.3e-4, 2.8e1, 8.7e3", "RPBE": "8.9e-8, 8.0e-4, 2.5e1, 8.0e3", "fastest_over_slowest": "1.5e2, 55, 17, 9.2"}, "descending by exchange": {"prefactor": "1.6e12, 1.6e12, 1.6e12, 1.6e12 (assumed to be that for hopping on the terrace, so these rates may be tenfold off or more)", "PBEsol": "2.0e3, 1.2e5, 1.3e7, 1.8e8", "r²SCAN+rVV10": "9.4e2, 6.7e4, 8.7e6, 1.3e8", "RPBE": "1.4e3, 9.4e4, 1.1e7, 1.6e8", "fastest_over_slowest": "2.1, 1.8, 1.5, 1.4"}}, "sites_and_saddles_in_PBEsol": {"terrace site": {"nearest_neighbours_A": "1 Nb at 2.43, 1 Nb at 2.66, 1 Nb at 2.82", "distance_beyond_the_edge's_row_A": -4.16, "height_over_the_edge's_row_A": 1.95, "most_displaced_atom_of_the_slab": "Nb, by 0.13 Å", "adatom's_Bader_charge_e": 0.38, "adatom's_Hirshfeld_moment_muB": 0.55, "cell's_moment_muB": 0.6, "change_in_the_work_function_eV": -0.36, "atoms_around_the_adatom_A": "Ti 0.00 0.00 0.00; Nb 1.02 0.67 -2.09; Nb -0.89 -1.96 -1.56; Nb -1.88 0.69 -2.00; Nb 1.93 -1.96 -1.50; Nb 0.05 3.26 -2.37; Nb 0.03 -1.07 -4.00"}, "saddle on the terrace": {"energy_over_the_terrace_site_eV": 0.149, "nearest_neighbours_A": "1 Nb at 2.39, 1 Nb at 2.57", "distance_beyond_the_edge's_row_A": -3.98, "height_over_the_edge's_row_A": 2.0, "most_displaced_atom_of_the_slab": "Nb, by 0.19 Å", "adatom's_Bader_charge_e": 0.39, "adatom's_Hirshfeld_moment_muB": 0.82, "cell's_moment_muB": 0.91, "change_in_the_work_function_eV": -0.38, "adatom's_rough_share_of_the_motion_along_the_path": 0.95, "atoms_around_the_adatom_A": "Ti 0.00 0.00 0.00; Nb -0.30 0.89 -2.20; Nb 0.70 -1.85 -1.64; Nb -2.11 -1.72 -1.58; Nb 2.51 0.77 -2.01; Nb -3.11 0.83 -2.06"}, "site at the brink": {"energy_over_the_terrace_site_eV": -0.143, "nearest_neighbours_A": "1 Nb at 2.32, 1 Nb at 2.62", "distance_beyond_the_edge's_row_A": -1.07, "height_over_the_edge's_row_A": 1.83, "most_displaced_atom_of_the_slab": "Nb, by 0.19 Å", "adatom's_Bader_charge_e": 0.37, "adatom's_Hirshfeld_moment_muB": 0.0, "change_in_the_work_function_eV": -0.31, "atoms_around_the_adatom_A": "Ti 0.00 0.00 0.00; Nb -0.64 -1.58 -1.57; Nb 1.19 1.11 -2.05; Nb -1.67 1.14 -1.99; Nb 2.16 -1.43 -1.53; Nb 0.27 -0.67 -3.97; Nb -3.53 -1.35 -1.58"}, "saddle of the descent by a hop": {"energy_over_the_terrace_site_eV": 1.145, "nearest_neighbours_A": "1 Nb at 2.41, 1 Nb at 2.44", "distance_beyond_the_edge's_row_A": 0.8, "height_over_the_edge's_row_A": 1.63, "most_displaced_atom_of_the_slab": "Nb, by 0.15 Å", "adatom's_Bader_charge_e": 0.39, "adatom's_Hirshfeld_moment_muB": 1.1, "cell's_moment_muB": 1.32, "change_in_the_work_function_eV": -0.35, "adatom's_rough_share_of_the_motion_along_the_path": 0.91, "atoms_around_the_adatom_A": "Ti 0.00 0.00 0.00; Nb -1.45 0.48 -1.87; Nb 1.54 0.50 -1.82; Nb 0.51 2.98 -2.08; Nb 0.51 -1.46 -3.44; Nb -0.41 1.23 -4.11"}, "saddle of the descent by exchange": {"energy_over_the_terrace_site_eV": 0.385, "nearest_neighbours_A": "1 Nb at 2.33, 1 Nb at 2.64, 1 Nb at 2.65, 1 Nb at 2.78", "distance_beyond_the_edge's_row_A": -0.83, "height_over_the_edge's_row_A": 1.22, "most_displaced_atom_of_the_slab": "Nb, by 1.03 Å, with its neighbours 1 Ti at 2.33, 1 Nb at 2.47, 1 Nb at 2.82 Å", "adatom's_Bader_charge_e": 0.36, "adatom's_Hirshfeld_moment_muB": 0.0, "change_in_the_work_function_eV": -0.19, "adatom's_rough_share_of_the_motion_along_the_path": 0.36, "atoms_around_the_adatom_A": "Ti 0.00 0.00 0.00; Nb -0.43 -2.07 -0.97; Nb -1.44 1.61 -1.52; Nb 1.52 1.62 -1.45; Nb 2.38 -1.05 -1.00; Nb 0.47 -0.34 -3.19; Nb -3.30 -0.98 -1.03; Nb -2.36 -0.31 -3.35"}, "site at the step's foot": {"nearest_neighbours_A": "1 Nb at 2.54, 1 Nb at 2.70, 1 Nb at 2.74, 1 Nb at 2.83", "distance_beyond_the_edge's_row_A": 2.61, "height_over_the_edge's_row_A": -0.13, "most_displaced_atom_of_the_slab": "Nb, by 0.09 Å", "adatom's_Bader_charge_e": 0.44, "adatom's_Hirshfeld_moment_muB": 0.0, "change_in_the_work_function_eV": -0.1, "atoms_around_the_adatom_A": "Ti 0.00 0.00 0.00; Nb 1.09 0.71 -2.18; Nb -0.72 -1.97 -1.70; Nb -0.77 2.61 -0.32; Nb -1.79 0.69 -2.08; Nb 1.99 2.52 -0.36; Nb 2.11 -1.93 -1.64"}, "saddle along the step's foot": {"energy_over_the_terrace_site_eV": -0.814, "nearest_neighbours_A": "1 Nb at 2.43, 1 Nb at 2.70, 1 Nb at 2.71", "distance_beyond_the_edge's_row_A": 2.61, "height_over_the_edge's_row_A": -0.11, "most_displaced_atom_of_the_slab": "Nb, by 0.17 Å", "adatom's_Bader_charge_e": 0.44, "adatom's_Hirshfeld_moment_muB": 0.0, "change_in_the_work_function_eV": -0.1, "adatom's_rough_share_of_the_motion_along_the_path": 0.95, "atoms_around_the_adatom_A": "Ti 0.00 0.00 0.00; Nb -0.38 0.73 -2.28; Nb 0.55 2.63 -0.35; Nb 0.67 -1.98 -1.73; Nb 2.43 0.68 -2.04; Nb -2.15 -1.93 -1.65; Nb -2.18 2.55 -0.37; Nb -3.21 0.68 -2.11"}}, "clean_surface": {"work_function_eV": {"PBEsol": 4.31, "r²SCAN+rVV10": 4.35, "RPBE": 4.05}, "largest_Hirshfeld_moment_of_an_atom_muB": {"PBEsol": 0.0, "r²SCAN+rVV10": 0.54, "RPBE": 0.13}}, "free_atom": {"moment_muB": {"PBEsol": 4.0, "r²SCAN+rVV10": 4.0, "RPBE": 3.7}, "note": "Each is that method's lowest state, while the real atom has 2 unpaired electrons (by ASE's table)."}, "notes_on_the_results": {"doubts": ["The methods give the adatom unlike spins at its lowest site, with 0.0 μB in PBEsol, 1.0 μB in r²SCAN+rVV10 and 0.0 μB in RPBE.", "The clean slab is magnetic in r²SCAN+rVV10 (up to 0.54 μB on an atom) and RPBE (up to 0.13 μB on an atom), but not in PBEsol. That magnetism may be an error of the functional, which its values then carry."]}, "run_times": ["r²SCAN+rVV10 relaxation of a bulk metal in the DFT code (1 atoms): 10 s on 8 vCPUs (AMD EPYC).", "r²SCAN+rVV10 relaxation of a clean slab (80 atoms): 3,319 s on 16 vCPUs (AMD EPYC).", "PBEsol relaxation of a bulk metal in the DFT code (1 atoms): 8 s on 8 vCPUs (AMD EPYC).", "PBEsol relaxation of a clean slab, 2 runs (80 atoms): 284 to 636 s each on 16 vCPUs (AMD EPYC).", "search for sites and paths on the learned potential PET-MAD-S v1.6.0 (81 atoms): 376 s on 8 vCPUs (AMD EPYC).", "PBEsol single points that steer the search in the DFT code, 11 runs (81 atoms): 12 to 27 s each on one H100.", "search for sites and paths on the learned potential PET-OMAD-S v1.0.0, corrected to the DFT points so far, 3 runs (81 atoms): 111 to 306 s each on 8 vCPUs (AMD EPYC).", "PBEsol points that settle a minimum, and its search for lower states, in the DFT code, 3 runs (81 atoms): 36 to 52 s each on one H100.", "PBEsol points that settle a saddle, and its search for lower states, in the DFT code, 4 runs (81 atoms): 57 to 88 s each on one H100.", "PBEsol single point of a clean slab, with the search for lower states, in the DFT code (80 atoms): 527 s on 16 vCPUs (AMD EPYC).", "PBEsol states of a free atom in the DFT code (1 atoms): 24 s on 8 vCPUs (AMD EPYC).", "PBEsol single points for the adatom's vibrations in the DFT code, 6 runs (81 atoms): 23 to 49 s each on one H100.", "r²SCAN+rVV10 single point of a clean slab, with the search for lower states, in the DFT code (80 atoms): 2,177 s on 16 vCPUs (AMD EPYC).", "r²SCAN+rVV10 states of a free atom in the DFT code (1 atoms): 146 s on 8 vCPUs (AMD EPYC).", "r²SCAN+rVV10 points that settle a minimum, and its search for lower states, in the DFT code, 3 runs (81 atoms): 103 to 138 s each on one H100.", "r²SCAN+rVV10 points that settle a saddle, and its search for lower states, in the DFT code, 4 runs (81 atoms): 113 to 203 s each on one H100.", "RPBE relaxation of a bulk metal in the DFT code (1 atoms): 8 s on 8 vCPUs (AMD EPYC).", "RPBE relaxation of a clean slab, 2 runs (80 atoms): 337 to 969 s each on 16 vCPUs (AMD EPYC).", "RPBE single point of a clean slab, with the search for lower states, in the DFT code (80 atoms): 1,396 s on 16 vCPUs (AMD EPYC).", "RPBE states of a free atom in the DFT code (1 atoms): 65 s on 8 vCPUs (AMD EPYC).", "RPBE points that settle a minimum, and its search for lower states, in the DFT code, 3 runs (81 atoms): 71 to 79 s each on one H100.", "RPBE points that settle a saddle, and its search for lower states, in the DFT code, 4 runs (81 atoms): 75 to 144 s each on one H100."]}